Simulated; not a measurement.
{"series": "Ions by the loss of Cl from WHₙCl2, in the gas", "what_changes": "the number of H ligands, n", "about": "These values are gathered from the members' own records, and the series may have further members that aren't given here. A pair of members is compared in the methods that have both. The methods disagree on it if two put it in opposite orders, each by more than any stated margin, and it's otherwise too close to tell if one is within that margin. Signs are counted likewise. A percentage is null where the mean size is within the margin. Agreement between methods doesn't show that they're right.", "quantities": [{"quantity": "the threshold at 0 K of dissociative attachment, with the electron on what is lost, in eV", "methods_and_checks": ["A threshold is the least energy that an electron has to bring for the parts at rest, with no barrier or resonance calculated, and a negative one means that the step gives out energy. Single points in PySCF, in a triple-zeta basis with diffuse functions (quadruple zeta for CCSD(T)), on ωB97X-D3(BJ) structures, with a shared spin–orbit shift and, unless the value is vertical, zero-point energy. A member may never have been made. Each ion has the lowest form that any start reached. Other isomers weren't searched for, and may lie lower. Thresholds of attachment aren't checked against measurements."], "members": [{"member": "e⁻ + WCl2 → WCl + Cl⁻", "note": "The triplet of WCl2 lies too close to its quintet to be sure of its spin.", "ωB97M-V": 0.97, "PBE0-D3(BJ)": 0.97, "r²SCAN-D4": 0.98, "B2GP-PLYP-D3(BJ)": 1.08, "CCSD(T)": 0.96}, {"member": "e⁻ + WHCl2 → WHCl + Cl⁻", "ωB97M-V": 0.94, "PBE0-D3(BJ)": 0.96, "r²SCAN-D4": 0.98, "B2GP-PLYP-D3(BJ)": 1.06, "CCSD(T)": 0.95}, {"member": "e⁻ + WH2Cl2 → WH2Cl + Cl⁻", "ωB97M-V": 0.88, "PBE0-D3(BJ)": 0.92, "r²SCAN-D4": 0.99, "B2GP-PLYP-D3(BJ)": 1.01, "CCSD(T)": 0.88}], "agreement": {"margin": 0.05, "all methods": {"on_each_member's_sign": {"agree": 3, "disagree": 0}, "on_each_pair's_order": {"agree": 0, "disagree": 0, "too_close_to_tell": 3}}, "PBE0-D3(BJ) against ωB97M-V": {"on_each_member's_sign": {"agree": 3, "disagree": 0}, "on_each_pair's_order": {"agree": 0, "disagree": 0, "too_close_to_tell": 3}, "mean_difference": 0.02, "mean_absolute_difference_as_percent_of_the_mean_size": 2.2, "mean_absolute_difference_in_changes_between_members_as_percent_of_their_mean_size": 44.4}, "r²SCAN-D4 against ωB97M-V": {"on_each_member's_sign": {"agree": 3, "disagree": 0}, "on_each_pair's_order": {"agree": 0, "disagree": 0, "too_close_to_tell": 3}, "mean_difference": 0.0533, "mean_absolute_difference_as_percent_of_the_mean_size": 5.7, "mean_absolute_difference_in_changes_between_members_as_percent_of_their_mean_size": 111.1}, "B2GP-PLYP-D3(BJ) against ωB97M-V": {"on_each_member's_sign": {"agree": 3, "disagree": 0}, "on_each_pair's_order": {"agree": 1, "disagree": 0, "too_close_to_tell": 2}, "mean_difference": 0.12, "mean_absolute_difference_as_percent_of_the_mean_size": 12.9, "mean_absolute_difference_in_changes_between_members_as_percent_of_their_mean_size": 22.2}, "CCSD(T) against ωB97M-V": {"on_each_member's_sign": {"agree": 3, "disagree": 0}, "on_each_pair's_order": {"agree": 2, "disagree": 0, "too_close_to_tell": 1}, "mean_difference": 0.0, "mean_absolute_difference_as_percent_of_the_mean_size": 0.7, "mean_absolute_difference_in_changes_between_members_as_percent_of_their_mean_size": 22.2}}}, {"quantity": "the threshold at 0 K of dissociative ionisation, in eV", "methods_and_checks": ["A threshold is the least energy that an electron has to bring for the parts at rest, with no barrier or resonance calculated, and a negative one means that the step gives out energy. Single points in PySCF, in a triple-zeta basis with diffuse functions (quadruple zeta for CCSD(T)), on ωB97X-D3(BJ) structures, with a shared spin–orbit shift and, unless the value is vertical, zero-point energy. A member may never have been made. Each ion has the lowest form that any start reached. Other isomers weren't searched for, and may lie lower. The check that follows covers only the members that are marked as within it. On 16 measured thresholds of dissociative ionisation (of halomethanes, three hydrides and three carbonyls), ωB97M-V is off by a mean of 0.25 eV (2.1%), which passes the limit of 3% that was set beforehand, as do its trends."], "members": [{"member": "e⁻ + WCl2 → WCl⁺ + Cl + 2 e⁻", "note": "The triplet of WCl2 lies too close to its quintet to be sure of its spin.", "ωB97M-V": 12.46, "PBE0-D3(BJ)": 12.47, "r²SCAN-D4": 12.54, "B2GP-PLYP-D3(BJ)": 12.43, "CCSD(T)": 12.39}, {"member": "e⁻ + WHCl2 → WHCl⁺ + Cl + 2 e⁻", "ωB97M-V": 12.7, "PBE0-D3(BJ)": 12.7, "r²SCAN-D4": 12.73, "B2GP-PLYP-D3(BJ)": 12.68, "CCSD(T)": 12.65}, {"member": "e⁻ + WH2Cl2 → WH2Cl⁺ + Cl + 2 e⁻", "ωB97M-V": 12.89, "PBE0-D3(BJ)": 12.87, "r²SCAN-D4": 12.98, "B2GP-PLYP-D3(BJ)": 12.89, "CCSD(T)": 12.83}], "agreement": {"margin": 0.05, "all methods": {"on_each_member's_sign": {"agree": 3, "disagree": 0}, "on_each_pair's_order": {"agree": 3, "disagree": 0}}, "PBE0-D3(BJ) against ωB97M-V": {"on_each_member's_sign": {"agree": 3, "disagree": 0}, "on_each_pair's_order": {"agree": 3, "disagree": 0}, "mean_difference": -0.00333, "mean_absolute_difference_as_percent_of_the_mean_size": 0.1, "mean_absolute_difference_in_changes_between_members_as_percent_of_their_mean_size": 7.0}, "r²SCAN-D4 against ωB97M-V": {"on_each_member's_sign": {"agree": 3, "disagree": 0}, "on_each_pair's_order": {"agree": 3, "disagree": 0}, "mean_difference": 0.0667, "mean_absolute_difference_as_percent_of_the_mean_size": 0.5, "mean_absolute_difference_in_changes_between_members_as_percent_of_their_mean_size": 14.0}, "B2GP-PLYP-D3(BJ) against ωB97M-V": {"on_each_member's_sign": {"agree": 3, "disagree": 0}, "on_each_pair's_order": {"agree": 3, "disagree": 0}, "mean_difference": -0.0167, "mean_absolute_difference_as_percent_of_the_mean_size": 0.1, "mean_absolute_difference_in_changes_between_members_as_percent_of_their_mean_size": 7.0}, "CCSD(T) against ωB97M-V": {"on_each_member's_sign": {"agree": 3, "disagree": 0}, "on_each_pair's_order": {"agree": 3, "disagree": 0}, "mean_difference": -0.06, "mean_absolute_difference_as_percent_of_the_mean_size": 0.5, "mean_absolute_difference_in_changes_between_members_as_percent_of_their_mean_size": 4.7}}}, {"quantity": "the threshold at 0 K of dissociative attachment, with the electron on what remains, in eV", "methods_and_checks": ["A threshold is the least energy that an electron has to bring for the parts at rest, with no barrier or resonance calculated, and a negative one means that the step gives out energy. Single points in PySCF, in a triple-zeta basis with diffuse functions (quadruple zeta for CCSD(T)), on ωB97X-D3(BJ) structures, with a shared spin–orbit shift and, unless the value is vertical, zero-point energy. A member may never have been made. Each ion has the lowest form that any start reached. Other isomers weren't searched for, and may lie lower. Thresholds of attachment aren't checked against measurements."], "members": [{"member": "e⁻ + WCl2 → WCl⁻ + Cl", "note": "The triplet of WCl2 lies too close to its quintet to be sure of its spin.", "ωB97M-V": 2.87, "PBE0-D3(BJ)": 3.14, "r²SCAN-D4": 3.27, "B2GP-PLYP-D3(BJ)": 3.04, "CCSD(T)": 2.81}, {"member": "e⁻ + WHCl2 → WHCl⁻ + Cl", "ωB97M-V": 3.17, "PBE0-D3(BJ)": 3.06, "r²SCAN-D4": 3.16, "B2GP-PLYP-D3(BJ)": 3.24, "CCSD(T)": 3.01}, {"member": "e⁻ + WH2Cl2 → WH2Cl⁻ + Cl", "ωB97M-V": 2.94, "PBE0-D3(BJ)": 2.89, "r²SCAN-D4": 3.06, "B2GP-PLYP-D3(BJ)": 3.05, "CCSD(T)": 2.8}], "agreement": {"margin": 0.05, "all methods": {"on_each_member's_sign": {"agree": 3, "disagree": 0}, "on_each_pair's_order": {"agree": 1, "disagree": 2}}, "PBE0-D3(BJ) against ωB97M-V": {"on_each_member's_sign": {"agree": 3, "disagree": 0}, "on_each_pair's_order": {"agree": 1, "disagree": 2}, "mean_difference": 0.0367, "mean_absolute_difference_as_percent_of_the_mean_size": 4.8, "mean_absolute_difference_in_changes_between_members_as_percent_of_their_mean_size": 126.7}, "r²SCAN-D4 against ωB97M-V": {"on_each_member's_sign": {"agree": 3, "disagree": 0}, "on_each_pair's_order": {"agree": 1, "disagree": 2}, "mean_difference": 0.17, "mean_absolute_difference_as_percent_of_the_mean_size": 5.9, "mean_absolute_difference_in_changes_between_members_as_percent_of_their_mean_size": 136.7}, "B2GP-PLYP-D3(BJ) against ωB97M-V": {"on_each_member's_sign": {"agree": 3, "disagree": 0}, "on_each_pair's_order": {"agree": 2, "disagree": 0, "too_close_to_tell": 1}, "mean_difference": 0.117, "mean_absolute_difference_as_percent_of_the_mean_size": 3.9, "mean_absolute_difference_in_changes_between_members_as_percent_of_their_mean_size": 33.3}, "CCSD(T) against ωB97M-V": {"on_each_member's_sign": {"agree": 3, "disagree": 0}, "on_each_pair's_order": {"agree": 2, "disagree": 0, "too_close_to_tell": 1}, "mean_difference": -0.12, "mean_absolute_difference_as_percent_of_the_mean_size": 4.0, "mean_absolute_difference_in_changes_between_members_as_percent_of_their_mean_size": 33.3}}}]}